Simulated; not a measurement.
{"material": "TiAl₃ on 3C-SiC(001)", "family": "contacts to silicon carbide", "design": {"semiconductor": "3C-SiC", "face": "(001)", "contact": "TiAl3"}, "name": "TiAl₃ on 3C-SiC(001)", "semiconductor": "3C-SiC", "semiconductor_face": "(001)", "contact": "TiAl3", "contact_structure": "D0₂₂", "contact_space_group": "I4/mmm", "spin": "none, so any magnetic order is left out", "terminating_element": null, "segregated_element": null, "method": "Periodic cells of alternating semiconductor and contact, each with two interfaces and its own orientation of the contact, which takes the strain. The learned potential PET-MAD chose each cell's endings and arrangement. Our DFT code then relaxed all but the semiconductor's middle in r²SCAN (PAW, 480 eV). A barrier joins r²SCAN's Fermi level to the bulk's HSE06 band edges through the electrostatic potential in that middle, with spin–orbit coupling in the valence edge. It and the interface energy are means of the cell's two interfaces. The interface energy is against the bulk semiconductor and the strained contact, whose strain energy is the learned potential's, at the chemical potentials given, which are in the middle of any range that is left free, and against the pure element for any added atoms. That with no reservoir has each cell at the potentials that favour it least, of those that the two crystals allow. A relaxation has settled once its forces are under 0.12 eV/Å and the next step promises under 0.03 eV, or once they are under 0.35 eV/Å and two steps have gained under 0.03 eV.", "check_against_measurements": {"summary": "This method failed its comparison with measurements on such contacts. Against 8 published barriers of cleanly laid or reacted contacts on bare 6H-SiC, it was 0.39 eV off (root mean square), and 0.18 eV too high on average. Seven more, on oxygen-covered 3C-SiC, were 0.71 eV too low. Over all 15, the difference between two contacts was 0.51 eV off, which is worse than the 0.41 eV of predicting none, and had the right sign in only 12 of 23 pairs that differ by 0.2 eV or more. Most compounds, and interface energies, are unchecked. The calculated gaps are 0.11 to 0.14 eV under the measured ones in Hara's thesis (Kyoto University). So these values are this method's, and aren't known to be a real contact's.", "properties": {}}, "notes": ["with one cell, the barrier is that of the arrangement found, and another search could give a different one", "every interface is clean and at 0 K; the search lets the outer 3 to 4 Å of each crystal mix, which for a reactive metal can take up most or all of the contact, as that may be only 11 Å thick", "the search is short and can miss the lowest arrangement, and the barriers have no image lowering or band bending", "the k-mesh is shifted to leave out the zone's centre, so states at a band's very edge aren't sampled; a negative barrier means that the Fermi level lies in the band, and its size is rough", "VASP supplied the band edges' small steps from the k-mesh to the true extrema, and the spin–orbit shift"], "electron_barrier_eV": 0.4, "hole_barrier_eV": 1.82, "hse06_band_gap_eV": 2.22, "interface_energy_J_per_m2": 2.18, "interface_energy_with_no_reservoir_J_per_m2": 2.6, "values_are": "means over the cells", "cells_without_a_result": 0, "barrier_standard_error_eV": 0.27, "barrier_standard_error_is": "from the 0.27 eV by which such a contact's cells usually scatter", "chemical_potentials_against_the_elements_eV": {"Si": -0.36, "C": -0.36, "Ti": -0.87, "Al": -0.29}, "cells": [{"contact_face": "(001)", "contact_strains_percent": [1.8, 1.8], "area_angstrom2": 75.8, "formula": "C80Al55Si88Ti17", "electron_barrier_eV": 0.4, "hole_barrier_eV": 1.82, "interface_energy_J_per_m2": 2.18, "k_mesh": [4, 4, 1], "largest_force_eV_per_angstrom": 0.072, "relaxation_settled": true, "thickest_mixed_layer_angstrom": 0.0, "contact_atoms": 72, "contact_atoms_over_3.6_angstrom_from_the_semiconductors": 50, "structure_from_the_learned_potential": {"lattice_angstrom": [[6.157, 6.157, 0.0], [-6.157, 6.157, 0.0], [0.62, 4.895, 38.987]], "species": ["Al", "Al", "Al", "Al", "Ti", "Ti", "Ti", "Ti", "Al", "Ti", "Al", "Al", "Al", "Al", "Al", "Al", "Al", "Al", "Al", "Al", "Ti", "Si", "Si", "Si", "Si", "Si", "Si", "Si", "Si", "C", "C", "C", "C", "C", "C", "C", "C", "Si", "Si", "Si", "Si", "Si", "Si", "Si", "Si", "C", "C", "C", "C", "C", "C", "C", "C", "Si", "Si", "Si", "Si", "Si", "Si", "Si", "Si", "C", "C", "C", "C", "C", "C", "C", "C", "Si", "Si", "Si", "Si", "Si", "Si", "Si", "Si", "C", "C", "C", "C", "C", "C", "C", "C", "Si", "Si", "Si", "Si", "Si", "Si", "Si", "Si", "C", "C", "C", "C", "C", "C", "C", "C", "Si", "Si", "Si", "Si", "Si", "Si", "Si", "Si", "C", "C", "C", "C", "C", "C", "C", "C", "Si", "Si", "Si", "Si", "Si", "Si", "Si", "Si", "C", "C", "C", "C", "C", "C", "C", "C", "Si", "Si", "Si", "Si", "Si", "Si", "Si", "Si", "C", "C", "C", "C", "C", "C", "C", "C", "Si", "Si", "Si", "Si", "Si", "Si", "Si", "Si", "C", "C", "C", "C", "C", "C", "C", "C", "Si", "Si", "Si", "Si", "Si", "Si", "Si", "Si", "C", "C", "C", "C", "C", "C", "C", "C", "Si", "Si", "Si", "Si", "Si", "Si", "Si", "Si", "Ti", "Al", "Al", "Al", "Al", "Al", "Al", "Al", "Al", "Al", "Al", "Ti", "Al", "Ti", "Ti", "Ti", "Ti", "Al", "Al", "Al", "Al", "Al", "Al", "Al", "Al", "Al", "Al", "Al", "Al", "Al", "Al", "Ti", "Ti", "Ti", "Ti", "Ti", "Al", "Al", "Al", "Al", "Al", "Al", "Al", "Al", "Al", "Al", "Al", "Al", "Al", "Al", "Al"], "cartesian_positions_angstrom": [[3.693, 7.997, -14.778], [2.48, 4.347, -14.782], [-4.896, 6.763, -14.77], [-1.246, 5.586, -14.77], [-3.674, 4.298, -14.698], [-2.463, 8.051, -14.697], [4.965, 5.567, -14.666], [1.211, 6.775, -14.669], [0.008, 9.25, -14.678], [0.007, 3.093, -14.619], [-3.069, 6.18, -12.762], [-1.902, 3.742, -12.764], [3.086, 6.171, -12.771], [1.913, 2.451, -12.76], [-1.798, 9.925, -12.713], [1.817, 8.577, -12.714], [0.627, 5.018, -12.679], [-0.613, 1.161, -12.68], [0.692, 11.061, -12.603], [-0.667, 7.443, -12.598], [-0.002, 3.089, -11.0], [4.28, 7.592, -10.38], [1.875, 4.728, -10.376], [-4.24, 7.654, -10.355], [-1.929, 4.67, -10.356], [-1.785, 7.676, -10.334], [-4.377, 4.642, -10.332], [4.298, 4.55, -10.324], [1.854, 7.775, -10.325], [-1.516, 3.063, -9.305], [1.514, 3.102, -9.302], [4.609, 6.108, -9.277], [1.549, 6.216, -9.277], [-4.596, 6.166, -9.248], [-1.563, 6.155, -9.248], [-1.557, 9.209, -9.234], [1.556, 9.269, -9.231], [-0.002, 6.165, -8.218], [0.002, 12.313, -8.218], [-0.001, 9.238, -8.189], [-3.056, 3.086, -8.16], [3.056, 3.08, -8.161], [3.079, 6.162, -8.154], [-0.001, 3.082, -8.146], [-3.079, 6.162, -8.13], [-0.001, 7.694, -7.1], [0.0, 10.783, -7.102], [-0.004, 1.531, -7.096], [0.004, 4.633, -7.097], [3.066, 4.62, -7.077], [3.091, 7.702, -7.077], [-3.066, 4.617, -7.064], [-3.091, 7.706, -7.064], [-1.535, 10.779, -5.996], [1.535, 7.698, -5.996], [1.534, 10.772, -5.992], [-1.535, 7.704, -5.992], [-1.535, 1.54, -5.985], [1.536, 4.621, -5.985], [-1.531, 4.625, -5.983], [1.532, 1.537, -5.983], [-1.535, 3.082, -4.901], [-1.537, 6.163, -4.901], [-4.62, 6.155, -4.902], [1.534, 3.079, -4.901], [1.538, 6.16, -4.903], [1.537, 9.234, -4.905], [-1.537, 9.241, -4.905], [4.618, 6.158, -4.903], [0.0, 0.0, -3.81], [0.0, 3.079, -3.81], [-3.079, 3.079, -3.81], [-3.079, 6.157, -3.81], [3.079, 3.079, -3.81], [3.079, 6.157, -3.81], [0.0, 6.157, -3.81], [0.0, 9.236, -3.81], [0.0, 1.539, -2.721], [0.0, 4.618, -2.721], [-3.079, 4.618, -2.721], [-3.079, 7.696, -2.721], [3.079, 4.618, -2.721], [3.079, 7.696, -2.721], [0.0, 7.696, -2.721], [0.0, 10.775, -2.721], [1.539, 10.775, -1.633], [1.539, 1.539, -1.633], [4.618, 7.696, -1.633], [-1.539, 4.618, -1.633], [-1.539, 7.696, -1.633], [4.618, 4.618, -1.633], [1.539, 4.618, -1.633], [1.539, 7.696, -1.633], [-4.618, 6.157, -0.544], [1.539, 3.079, -0.544], [-1.539, 3.079, -0.544], [-1.539, 6.157, -0.544], [-1.539, 9.236, -0.544], [4.618, 6.157, -0.544], [1.539, 6.157, -0.544], [1.539, 9.236, -0.544], [-3.079, 3.079, 0.544], [-3.079, 6.157, 0.544], [0.0, 0.0, 0.544], [0.0, 3.079, 0.544], [0.0, 6.157, 0.544], [0.0, 9.236, 0.544], [3.079, 3.079, 0.544], [3.079, 6.157, 0.544], [-3.079, 4.618, 1.633], [-3.079, 7.696, 1.633], [0.0, 1.539, 1.633], [0.0, 4.618, 1.633], [0.0, 7.696, 1.633], [0.0, 10.775, 1.633], [3.079, 4.618, 1.633], [3.079, 7.696, 1.633], [4.618, 7.696, 2.721], [-1.539, 4.618, 2.721], [-4.618, 4.618, 2.721], [1.539, 1.539, 2.721], [1.539, 4.618, 2.721], [1.539, 7.696, 2.721], [-1.539, 7.696, 2.721], [4.618, 4.618, 2.721], [-1.539, 3.079, 3.81], [-1.539, 6.157, 3.81], [-4.618, 6.157, 3.81], [1.539, 3.079, 3.81], [1.539, 6.157, 3.81], [1.539, 9.236, 3.81], [-1.539, 9.236, 3.81], [4.618, 6.157, 3.81], [0.0, -0.002, 4.898], [-0.002, 3.078, 4.896], [-3.078, 3.077, 4.898], [-3.078, 6.155, 4.9], [3.079, 3.077, 4.893], [3.079, 6.156, 4.9], [0.0, 6.155, 4.898], [0.002, 9.233, 4.896], [-3.079, 7.7, 5.989], [-0.004, 1.54, 5.989], [0.005, 10.77, 5.989], [3.08, 4.609, 5.989], [-0.001, 4.614, 5.99], [0.002, 7.695, 5.991], [-3.076, 4.613, 5.993], [3.076, 7.697, 5.993], [-1.534, 10.762, 7.071], [1.535, 1.544, 7.071], [1.539, 4.61, 7.073], [-1.537, 7.697, 7.073], [1.544, 10.766, 7.081], [4.614, 7.697, 7.08], [-1.537, 4.61, 7.084], [1.539, 7.697, 7.085], [4.612, 6.14, 8.151], [-4.613, 6.166, 8.151], [1.542, 6.14, 8.165], [-1.54, 6.165, 8.164], [-1.527, 9.228, 8.185], [1.529, 3.079, 8.185], [1.535, 9.232, 8.189], [-1.534, 3.074, 8.188], [0.0, 12.308, 9.217], [-3.077, 9.23, 9.234], [0.001, 6.15, 9.241], [-3.082, 6.172, 9.246], [3.082, 6.13, 9.248], [3.08, 9.23, 9.276], [-0.003, 3.07, 9.305], [0.006, 9.232, 9.306], [-3.109, 4.629, 10.32], [3.11, 7.675, 10.321], [-0.005, 10.793, 10.335], [0.005, 1.51, 10.336], [-0.054, 4.62, 10.364], [0.054, 7.681, 10.364], [-3.058, 7.713, 10.388], [3.057, 4.589, 10.392], [1.613, 7.37, 11.409], [-1.614, 4.927, 11.413], [4.64, 7.443, 11.424], [-4.641, 4.856, 11.424], [-4.663, 7.309, 11.439], [4.665, 4.994, 11.441], [-1.434, 7.351, 11.461], [1.429, 4.947, 11.469], [-3.074, 9.23, 12.083], [-1.264, 2.384, 13.686], [1.275, 9.894, 13.683], [-1.146, 8.598, 13.763], [1.157, 3.685, 13.764], [2.413, 7.412, 13.794], [-2.4, 4.868, 13.798], [0.008, 12.296, 13.837], [-3.714, 7.315, 13.846], [0.006, 6.141, 13.849], [3.732, 4.968, 13.85], [-3.066, 9.219, 15.704], [3.086, 9.218, 15.763], [-0.595, 4.265, 15.748], [0.615, 8.013, 15.75], [-4.271, 5.537, 15.779], [4.294, 6.746, 15.781], [0.599, 1.81, 15.853], [-0.578, 10.471, 15.853], [1.835, 5.532, 15.864], [-1.816, 6.747, 15.864], [-3.679, 7.378, 17.918], [1.255, 9.838, 17.918], [0.012, 6.142, 17.929], [-1.232, 2.446, 17.917], [3.703, 4.904, 17.919], [-1.218, 8.61, 17.917], [-2.445, 4.905, 17.921], [2.468, 7.376, 17.919], [1.243, 3.672, 17.917], [0.013, 12.298, 17.933], [1.858, 5.524, 20.036], [0.628, 1.834, 20.036], [-0.601, 10.452, 20.036], [-1.832, 6.758, 20.035], [-3.067, 3.064, 20.034], [-3.067, 9.218, 20.036], [-4.298, 5.527, 20.038], [0.627, 7.99, 20.037], [-0.604, 4.293, 20.037], [4.318, 6.759, 20.036], [1.247, 3.667, 22.153], [0.011, 12.312, 22.152], [-1.213, 8.602, 22.151], [-2.449, 4.912, 22.142], [2.47, 7.377, 22.151], [3.708, 4.911, 22.139], [-3.684, 7.368, 22.151], [1.239, 9.836, 22.154], [0.02, 6.141, 22.154], [-1.212, 2.453, 22.151]]}, "structure_relaxed_in_r2scan": {"lattice_angstrom": [[6.157, 6.157, 0.0], [-6.157, 6.157, 0.0], [0.622, 4.904, 38.935]], "species": ["Al", "Al", "Al", "Al", "Ti", "Ti", "Ti", "Ti", "Al", "Ti", "Al", "Al", "Al", "Al", "Al", "Al", "Al", "Al", "Al", "Al", "Ti", "Si", "Si", "Si", "Si", "Si", "Si", "Si", "Si", "C", "C", "C", "C", "C", "C", "C", "C", "Si", "Si", "Si", "Si", "Si", "Si", "Si", "Si", "C", "C", "C", "C", "C", "C", "C", "C", "Si", "Si", "Si", "Si", "Si", "Si", "Si", "Si", "C", "C", "C", "C", "C", "C", "C", "C", "Si", "Si", "Si", "Si", "Si", "Si", "Si", "Si", "C", "C", "C", "C", "C", "C", "C", "C", "Si", "Si", "Si", "Si", "Si", "Si", "Si", "Si", "C", "C", "C", "C", "C", "C", "C", "C", "Si", "Si", "Si", "Si", "Si", "Si", "Si", "Si", "C", "C", "C", "C", "C", "C", "C", "C", "Si", "Si", "Si", "Si", "Si", "Si", "Si", "Si", "C", "C", "C", "C", "C", "C", "C", "C", "Si", "Si", "Si", "Si", "Si", "Si", "Si", "Si", "C", "C", "C", "C", "C", "C", "C", "C", "Si", "Si", "Si", "Si", "Si", "Si", "Si", "Si", "C", "C", "C", "C", "C", "C", "C", "C", "Si", "Si", "Si", "Si", "Si", "Si", "Si", "Si", "C", "C", "C", "C", "C", "C", "C", "C", "Si", "Si", "Si", "Si", "Si", "Si", "Si", "Si", "Ti", "Al", "Al", "Al", "Al", "Al", "Al", "Al", "Al", "Al", "Al", "Ti", "Al", "Ti", "Ti", "Ti", "Ti", "Al", "Al", "Al", "Al", "Al", "Al", "Al", "Al", "Al", "Al", "Al", "Al", "Al", "Al", "Ti", "Ti", "Ti", "Ti", "Ti", "Al", "Al", "Al", "Al", "Al", "Al", "Al", "Al", "Al", "Al", "Al", "Al", "Al", "Al", "Al"], "cartesian_positions_angstrom": [[3.685, 7.999, -14.76], [2.482, 4.332, -14.759], [-4.896, 6.761, -14.767], [-1.254, 5.572, -14.766], [-3.674, 4.294, -14.702], [-2.476, 8.038, -14.701], [4.963, 5.576, -14.647], [1.202, 6.754, -14.645], [0.005, 9.244, -14.674], [0.007, 3.089, -14.583], [-3.075, 6.166, -12.78], [-1.916, 3.727, -12.745], [3.085, 6.165, -12.766], [1.925, 2.45, -12.743], [-1.759, 9.926, -12.691], [1.77, 8.564, -12.69], [0.632, 5.008, -12.641], [-0.623, 1.166, -12.644], [0.721, 11.045, -12.607], [-0.712, 7.443, -12.606], [0.004, 3.084, -10.946], [4.272, 7.586, -10.365], [1.89, 4.734, -10.361], [-4.205, 7.657, -10.362], [-1.951, 4.663, -10.361], [-1.769, 7.678, -10.329], [-4.385, 4.642, -10.328], [4.297, 4.529, -10.319], [1.86, 7.793, -10.319], [-1.526, 3.069, -9.295], [1.527, 3.092, -9.292], [4.613, 6.098, -9.274], [1.546, 6.223, -9.273], [-4.591, 6.176, -9.25], [-1.565, 6.144, -9.251], [-1.549, 9.199, -9.212], [1.55, 9.278, -9.211], [-0.005, 6.166, -8.221], [0.006, 12.31, -8.221], [0.0, 9.238, -8.175], [-3.072, 3.089, -8.15], [3.073, 3.072, -8.15], [3.08, 6.16, -8.154], [0.0, 3.08, -8.158], [-3.078, 6.16, -8.129], [-0.003, 7.69, -7.091], [0.004, 10.785, -7.091], [-0.003, 1.532, -7.101], [0.004, 4.628, -7.102], [3.067, 4.617, -7.073], [3.091, 7.702, -7.072], [-3.065, 4.618, -7.056], [-3.091, 7.7, -7.056], [-1.533, 10.779, -5.997], [1.534, 7.695, -5.997], [1.535, 10.773, -5.99], [-1.534, 7.701, -5.99], [-1.534, 1.54, -5.99], [1.535, 4.62, -5.99], [-1.529, 4.625, -5.986], [1.53, 1.535, -5.986], [-1.533, 3.081, -4.9], [-1.536, 6.161, -4.897], [-4.621, 6.155, -4.897], [1.533, 3.079, -4.9], [1.538, 6.157, -4.901], [1.536, 9.233, -4.901], [-1.536, 9.24, -4.901], [4.619, 6.159, -4.9], [0.0, 0.0, -3.81], [0.0, 3.079, -3.81], [-3.079, 3.079, -3.81], [-3.079, 6.157, -3.81], [3.079, 3.079, -3.81], [3.079, 6.157, -3.81], [0.0, 6.157, -3.81], [0.0, 9.236, -3.81], [0.0, 1.539, -2.721], [0.0, 4.618, -2.721], [-3.079, 4.618, -2.721], [-3.079, 7.696, -2.721], [3.079, 4.618, -2.721], [3.079, 7.696, -2.721], [0.0, 7.696, -2.721], [0.0, 10.775, -2.721], [1.539, 10.775, -1.633], [1.539, 1.539, -1.633], [4.618, 7.696, -1.633], [-1.539, 4.618, -1.633], [-1.539, 7.696, -1.633], [4.618, 4.618, -1.633], [1.539, 4.618, -1.633], [1.539, 7.696, -1.633], [-4.618, 6.157, -0.544], [1.539, 3.079, -0.544], [-1.539, 3.079, -0.544], [-1.539, 6.157, -0.544], [-1.539, 9.236, -0.544], [4.618, 6.157, -0.544], [1.539, 6.157, -0.544], [1.539, 9.236, -0.544], [-3.079, 3.079, 0.544], [-3.079, 6.157, 0.544], [0.0, 0.0, 0.544], [0.0, 3.079, 0.544], [0.0, 6.157, 0.544], [0.0, 9.236, 0.544], [3.079, 3.079, 0.544], [3.079, 6.157, 0.544], [-3.079, 4.618, 1.633], [-3.079, 7.696, 1.633], [0.0, 1.539, 1.633], [0.0, 4.618, 1.633], [0.0, 7.696, 1.633], [0.0, 10.775, 1.633], [3.079, 4.618, 1.633], [3.079, 7.696, 1.633], [4.618, 7.696, 2.721], [-1.539, 4.618, 2.721], [-4.618, 4.618, 2.721], [1.539, 1.539, 2.721], [1.539, 4.618, 2.721], [1.539, 7.696, 2.721], [-1.539, 7.696, 2.721], [4.618, 4.618, 2.721], [-1.539, 3.079, 3.81], [-1.539, 6.157, 3.81], [-4.618, 6.157, 3.81], [1.539, 3.079, 3.81], [1.539, 6.157, 3.81], [1.539, 9.236, 3.81], [-1.539, 9.236, 3.81], [4.618, 6.157, 3.81], [0.0, -0.001, 4.902], [-0.002, 3.079, 4.899], [-3.078, 3.078, 4.901], [-3.078, 6.157, 4.904], [3.079, 3.078, 4.898], [3.078, 6.156, 4.904], [0.0, 6.156, 4.903], [0.002, 9.233, 4.899], [-3.079, 7.702, 5.991], [-0.003, 1.542, 5.987], [0.003, 10.769, 5.988], [3.08, 4.609, 5.991], [0.001, 4.615, 5.992], [-0.0, 7.697, 5.992], [-3.074, 4.613, 5.992], [3.075, 7.698, 5.992], [-1.533, 10.762, 7.077], [1.534, 1.548, 7.077], [1.539, 4.61, 7.081], [-1.539, 7.7, 7.081], [1.543, 10.768, 7.081], [4.615, 7.7, 7.082], [-1.535, 4.61, 7.089], [1.537, 7.701, 7.089], [4.617, 6.142, 8.147], [-4.615, 6.168, 8.147], [1.543, 6.143, 8.164], [-1.541, 6.167, 8.164], [-1.53, 9.23, 8.193], [1.53, 3.08, 8.193], [1.531, 9.238, 8.183], [-1.53, 3.072, 8.183], [0.001, 12.311, 9.22], [-3.078, 9.233, 9.249], [0.002, 6.154, 9.246], [-3.086, 6.16, 9.242], [3.088, 6.149, 9.242], [3.079, 9.233, 9.267], [-0.005, 3.07, 9.314], [0.007, 9.238, 9.313], [-3.117, 4.625, 10.303], [3.119, 7.684, 10.303], [-0.014, 10.798, 10.342], [0.016, 1.509, 10.343], [-0.061, 4.62, 10.366], [0.064, 7.687, 10.365], [-3.067, 7.706, 10.385], [3.068, 4.602, 10.386], [1.634, 7.373, 11.412], [-1.63, 4.937, 11.41], [4.64, 7.46, 11.421], [-4.638, 4.844, 11.421], [-4.66, 7.281, 11.456], [4.661, 5.027, 11.452], [-1.425, 7.343, 11.453], [1.426, 4.961, 11.457], [-3.075, 9.228, 12.038], [-1.27, 2.346, 13.703], [1.286, 9.938, 13.697], [-1.155, 8.594, 13.737], [1.164, 3.695, 13.736], [2.406, 7.456, 13.786], [-2.388, 4.829, 13.784], [0.009, 12.301, 13.874], [-3.71, 7.304, 13.837], [0.007, 6.145, 13.859], [3.727, 4.986, 13.838], [-3.072, 9.223, 15.679], [3.087, 9.222, 15.771], [-0.579, 4.261, 15.742], [0.596, 8.025, 15.742], [-4.279, 5.544, 15.797], [4.293, 6.742, 15.799], [0.604, 1.807, 15.864], [-0.588, 10.479, 15.864], [1.841, 5.544, 15.856], [-1.825, 6.745, 15.854], [-3.678, 7.376, 17.908], [1.248, 9.843, 17.904], [0.01, 6.143, 17.926], [-1.231, 2.446, 17.905], [3.697, 4.909, 17.906], [-1.218, 8.602, 17.909], [-2.449, 4.913, 17.906], [2.468, 7.373, 17.908], [1.237, 3.683, 17.909], [0.009, 12.299, 17.932], [1.852, 5.525, 20.018], [0.626, 1.84, 20.026], [-0.599, 10.447, 20.018], [-1.835, 6.762, 20.018], [-3.07, 3.065, 20.011], [-3.067, 9.221, 20.013], [-4.296, 5.531, 20.02], [0.628, 7.988, 20.023], [-0.609, 4.297, 20.019], [4.317, 6.759, 20.019], [1.247, 3.673, 22.131], [0.006, 12.308, 22.132], [-1.217, 8.601, 22.128], [-2.45, 4.913, 22.108], [2.468, 7.381, 22.126], [3.704, 4.913, 22.103], [-3.68, 7.369, 22.128], [1.244, 9.843, 22.128], [0.008, 6.138, 22.128], [-1.222, 2.454, 22.128]]}}], "notes_on_the_results": {"notes": ["the search could add or remove atoms at the chemical potentials given, as if from a reservoir, and the interface energy includes what that gained; had the two crystals been their only source, with pure elements left over, the same cells would give 2.60 J/m², or less if those elements reacted in turn"]}, "run_times": ["structure search with the learned potential PET-MAD (240 atoms): 1,123 s on 16 vCPUs (AMD EPYC).", "r²SCAN relaxation in our DFT code (240 atoms): 125 s on 16 vCPUs (AMD EPYC).", "r²SCAN single point in our DFT code (240 atoms): 1,037 s on 16 vCPUs (AMD EPYC)."]}